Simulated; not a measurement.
{"material": "amorphous SiO₂/largely crystalline HfO₂ with an oxide layer of 75% Li and 25% Sc", "family": "dipole layers between amorphous silica and largely crystalline hafnia", "design": {"dopant": "Li", "codopant": "Sc", "share": 25}, "added_cations_1e14_per_cm2": {"Li": 5.44, "Sc": 1.81}, "method": "Learned potentials made this structure. NEP89 quenched the two films, and PET-MAD relaxed them, and then, with every mass set to 25 u, melted the middle of the stack at 5000 K, held it at 3200 K for 4.5 ps, cooled it to 1400 K in 9 ps and then to 100 K, and relaxed it. r²SCAN at 500 eV (PAW, Γ point, dipole correction) then relaxed it for up to 12 steps, towards 0.12 eV/Å. Atoms tagged 0 stayed where the potentials put them, and those tagged 2 moved as one body. The undoped stacks' and crystalline oxides' values were calculated beforehand in the DFT code, with the same PAW files. A threshold shift is the vacuum step of a blank, which is the same stack with a layer of HfO₂, less this stack's.", "check_against_measurements": "This method missed its check: for six elements, differences between mean shifts were 0.32 V off, where 0.25 was allowed and predicting no change gives 0.44. That supports a large change's direction, and not its size. The other quantities are unchecked. No measured shift was compared for Li. Measured with Sc alone, in other stacks: −0.05 V for a whole film of its oxide, with fixed charge taken out (Adachi et al., ECS Transactions 11(4), 157, 2007).", "limits": "There is no silicon channel, gate metal or fixed charge, and the layer was put at the interface by hand. The potentials have no explicit long-range electrostatics. PET-MAD's energies favour large dipoles more than r²SCAN's do, so it probably exaggerates differences between layers. The slab's free faces can set its gap. The melt's height is fixed by an assumed volume for each oxide, which the added thickness mostly repeats.", "note": "This is one small glass. Its step scatters from glass to glass by 0.6 to 1.2 V, depending on the layer, so only the mean of many is a prediction. A state's shares are as the DFT code divides it among the atoms, and another division would give other shares.", "zero_of_the_shifts": "The blank only adds HfO₂ to HfO₂, which should shift nothing, yet its vacuum step lies 0.26 ± 0.05 V from that of the stack with no layer, for an unknown cause. So the zero of these shifts is unsure by about that much, and those from the blank were mostly more negative than the measured ones.", "threshold_shift_of_all_cells_V": {"mean": -0.676, "standard_error": 0.066, "cells": 127, "mean_from_the_stack_with_no_layer": -0.414}, "r2SCAN": {"vacuum_step_hafnia_less_silica_eV": -0.219, "slab_gap_eV": 4.185, "highest_filled_state_shares": {"O": 0.95, "Si": 0.0, "Hf": 0.04, "Li": 0.0, "Sc": 0.0}, "lowest_empty_state_shares": {"O": 0.65, "Si": 0.25, "Hf": 0.03, "Li": 0.02, "Sc": 0.05}, "threshold_shift_V": -1.15, "largest_force_left_eV_per_angstrom": 0.1, "dopants": {"Li": {"effective_coordination_number": 3.28, "oxygen_bond_angstrom": 1.967, "share_of_its_oxygens_on_Si": 0.47, "share_of_its_oxygens_on_Hf": 0.63}, "Sc": {"effective_coordination_number": 4.35, "oxygen_bond_angstrom": 2.053, "share_of_its_oxygens_on_Si": 0.62, "share_of_its_oxygens_on_Hf": 0.5}}, "Si_O_Si_bridges": 42, "oxygens_on_one_Si": 13, "O_O_bonds": 0}, "structure_from_the_learned_potentials": {"cell_angstrom": [10.5, 10.5, 28.0], "elements": "O O Si O O O O Si Si O O Si O O O Si O O Si Si Si O O Si O O O Si O O Si Si O O O O O Si Si O O O Si Si O O Si O O Si O O O O O O O O O Si O Si Si O O O O Si Si O O Si Hf O O O Hf Hf O O O Hf O Hf O Hf Hf O O Hf Hf O O O O Hf O O O O Hf Hf O Hf Hf O O O O O O O O O Hf Hf Hf Hf O O O O O Hf O O Hf O O O O Hf O O O Hf Hf O O O Hf O O O Li Sc O O Li Li Li O Li O Sc O O Li", "tags": "10001011101011000110110111110011001110110101000100010101111001010000100011221212111121222222212221121212211211221112122212211111111212221122122111111111111111", "positions_angstrom": [[9.2, 3.864, 11.773], [0.514, 7.755, 8.143], [7.578, 5.099, 6.182], [5.448, 2.96, 7.536], [1.045, 2.678, 12.025], [6.96, 9.418, 5.965], [9.245, 8.96, 10.111], [7.876, 3.3, 12.623], [3.287, 0.188, 9.658], [1.35, 4.02, 5.597], [10.132, 0.419, 11.325], [0.034, 3.964, 6.582], [0.989, 5.196, 12.187], [3.477, 4.916, 14.193], [3.249, 5.728, 5.828], [6.077, 6.374, 8.435], [7.47, 6.648, 5.608], [9.453, 6.412, 9.572], [0.11, 3.93, 12.61], [3.808, 7.034, 6.592], [5.203, 3.628, 11.379], [6.816, 3.305, 11.367], [5.039, 7.69, 5.763], [3.416, 3.781, 15.424], [4.378, 2.512, 12.14], [7.529, 0.479, 10.613], [5.183, 5.057, 12.179], [4.23, 5.927, 13.132], [6.71, 7.757, 7.869], [0.316, 5.029, 7.773], [6.356, 10.127, 9.77], [1.08, 1.059, 11.833], [4.504, 6.445, 7.966], [2.979, 3.756, 7.669], [4.867, 3.644, 16.093], [2.263, 0.602, 10.838], [10.298, 3.902, 14.175], [4.164, 3.02, 8.493], [8.118, 7.507, 10.206], [6.833, 8.638, 10.077], [4.05, 3.232, 5.345], [1.739, 6.063, 9.855], [5.555, 2.891, 5.93], [9.038, 0.086, 10.139], [9.461, 0.794, 8.776], [3.743, 1.508, 8.901], [9.966, 0.881, 7.246], [4.757, 10.134, 10.166], [0.534, 10.145, 6.934], [2.902, 4.169, 6.077], [2.411, 9.718, 8.673], [6.869, 6.275, 9.895], [6.595, 4.036, 5.417], [5.046, 7.189, 13.801], [0.008, 2.388, 6.97], [6.526, 9.302, 13.569], [5.532, 8.781, 15.867], [3.17, 6.573, 12.112], [1.028, 7.852, 11.714], [0.559, 6.25, 8.784], [9.084, 4.483, 6.016], [5.164, 8.771, 14.316], [1.488, 8.949, 7.587], [4.646, 3.83, 9.833], [8.576, 0.774, 6.436], [6.12, 1.372, 5.754], [6.996, 5.216, 7.717], [7.029, 0.372, 6.69], [1.71, 6.442, 11.469], [2.605, 8.134, 6.701], [6.599, 0.377, 8.315], [6.583, 7.89, 6.244], [7.775, 0.303, 14.374], [5.185, 8.965, 18.443], [6.469, 5.486, 22.647], [1.55, 0.238, 20.841], [1.947, 3.809, 18.471], [2.661, 8.984, 21.123], [8.14, 0.449, 16.35], [9.327, 3.736, 20.643], [5.514, 6.425, 17.794], [8.902, 5.044, 15.209], [1.198, 9.429, 15.343], [9.142, 3.755, 18.372], [4.027, 1.988, 22.611], [1.507, 9.036, 17.259], [0.074, 0.234, 22.228], [4.08, 0.238, 20.647], [9.275, 1.987, 22.602], [2.664, 1.987, 21.132], [7.911, 5.485, 21.119], [9.274, 5.49, 22.598], [6.47, 8.98, 22.648], [2.758, 1.966, 19.006], [1.218, 1.986, 22.655], [5.325, 0.232, 22.232], [4.077, 3.734, 20.648], [2.687, 9.053, 19.028], [1.285, 0.414, 13.253], [6.796, 3.733, 20.84], [3.874, 7.211, 18.504], [5.324, 7.232, 22.225], [0.439, 5.199, 19.078], [5.325, 3.734, 22.233], [7.912, 1.984, 21.125], [9.85, 5.246, 16.939], [2.97, 5.48, 19.057], [1.547, 3.736, 20.842], [7.582, 6.851, 15.78], [5.616, 1.333, 17.897], [9.324, 7.234, 20.636], [6.797, 0.234, 20.838], [10.417, 7.812, 17.154], [3.975, 9.806, 13.945], [6.327, 2.393, 16.431], [0.072, 3.735, 22.231], [2.515, 0.301, 14.844], [2.661, 5.487, 21.125], [1.216, 5.488, 22.649], [9.328, 0.239, 20.64], [8.153, 5.532, 18.974], [4.075, 7.233, 20.641], [6.469, 1.982, 22.651], [4.16, 0.203, 18.509], [8.197, 1.977, 18.954], [8.23, 1.812, 13.184], [8.76, 0.164, 18.248], [7.971, 3.529, 16.63], [7.518, 4.324, 13.814], [2.63, 7.369, 16.969], [9.043, 9.233, 13.913], [0.072, 7.235, 22.223], [8.032, 8.808, 18.678], [1.544, 7.236, 20.831], [4.027, 8.983, 22.598], [7.911, 8.984, 21.117], [6.619, 7.88, 17.278], [2.34, 4.26, 16.541], [6.795, 7.234, 20.83], [1.218, 8.982, 22.648], [9.769, 6.664, 18.606], [9.276, 8.986, 22.593], [4.025, 5.488, 22.603], [0.3, 2.715, 18.142], [1.038, 1.14, 18.901], [7.822, 7.495, 13.826], [2.935, 2.36, 14.738], [0.136, 10.348, 18.073], [4.966, 1.198, 13.268], [10.175, 8.235, 15.21], [8.253, 4.828, 10.163], [2.976, 0.112, 16.844], [2.838, 3.063, 12.93], [6.076, 1.319, 14.793], [9.946, 8.746, 12.155], [9.568, 6.628, 14.192], [8.373, 7.403, 11.835], [1.372, 6.013, 16.427]]}, "structure_after_r2SCAN": {"cell_angstrom": [10.5, 10.5, 28.0], "elements": "O O Si O O O O Si Si O O Si O O O Si O O Si Si Si O O Si O O O Si O O Si Si O O O O O Si Si O O O Si Si O O Si O O Si O O O O O O O O O Si O Si Si O O O O Si Si O O Si Hf O O O Hf Hf O O O Hf O Hf O Hf Hf O O Hf Hf O O O O Hf O O O O Hf Hf O Hf Hf O O O O O O O O O Hf Hf Hf Hf O O O O O Hf O O Hf O O O O Hf O O O Hf Hf O O O Hf O O O Li Sc O O Li Li Li O Li O Sc O O Li", "tags": "10001011101011000110110111110011001110110101000100010101111001010000100011221212111121222222212221121212211211221112122212211111111212221122122111111111111111", "positions_angstrom": [[9.157, 3.496, 11.768], [0.514, 7.755, 8.143], [7.578, 5.099, 6.182], [5.448, 2.96, 7.536], [1.081, 2.502, 12.15], [6.96, 9.418, 5.965], [9.276, 8.925, 10.112], [7.809, 2.931, 12.575], [3.307, 0.174, 9.655], [1.35, 4.02, 5.597], [10.132, 0.403, 11.274], [0.034, 3.964, 6.582], [0.744, 5.022, 12.1], [3.457, 4.477, 14.193], [3.249, 5.728, 5.828], [6.077, 6.374, 8.435], [7.47, 6.648, 5.608], [9.448, 6.391, 9.536], [0.025, 3.705, 12.648], [3.808, 7.034, 6.592], [5.182, 3.477, 11.36], [6.773, 3.089, 11.304], [5.039, 7.69, 5.763], [3.395, 3.303, 15.402], [4.328, 2.354, 12.068], [7.54, 0.439, 10.59], [5.185, 4.874, 12.209], [4.145, 5.6, 13.191], [6.71, 7.757, 7.869], [0.316, 5.029, 7.773], [6.371, 10.091, 9.759], [1.084, 0.909, 11.848], [4.504, 6.445, 7.966], [2.979, 3.756, 7.669], [4.805, 3.135, 16.131], [2.301, 0.527, 10.869], [10.215, 3.632, 14.203], [4.164, 3.02, 8.493], [8.155, 7.476, 10.197], [6.869, 8.61, 10.066], [4.05, 3.232, 5.345], [1.703, 6.009, 9.879], [5.555, 2.891, 5.93], [9.041, 0.041, 10.118], [9.461, 0.794, 8.776], [3.743, 1.508, 8.901], [9.966, 0.881, 7.246], [4.768, 10.084, 10.119], [0.534, 10.145, 6.934], [2.902, 4.169, 6.077], [2.411, 9.718, 8.673], [6.867, 6.255, 9.892], [6.595, 4.036, 5.417], [4.881, 6.862, 13.897], [0.008, 2.388, 6.97], [6.448, 8.932, 13.521], [5.537, 8.496, 15.849], [3.026, 6.189, 12.206], [0.987, 7.696, 11.795], [0.559, 6.25, 8.784], [9.084, 4.483, 6.016], [5.102, 8.441, 14.313], [1.488, 8.949, 7.587], [4.634, 3.81, 9.833], [8.576, 0.774, 6.436], [6.12, 1.372, 5.754], [6.996, 5.216, 7.717], [7.029, 0.372, 6.69], [1.588, 6.255, 11.516], [2.605, 8.134, 6.701], [6.599, 0.377, 8.315], [6.583, 7.89, 6.244], [7.625, -0.05, 14.355], [5.013, 8.444, 18.382], [6.312, 4.974, 22.566], [1.393, -0.274, 20.76], [1.826, 3.297, 18.402], [2.504, 8.473, 21.042], [7.978, 0.126, 16.337], [9.169, 3.224, 20.561], [5.354, 5.945, 17.665], [8.691, 4.687, 15.23], [1.143, 8.903, 15.204], [9.043, 3.279, 18.317], [3.869, 1.476, 22.53], [1.382, 8.531, 17.147], [-0.083, -0.278, 22.147], [3.923, -0.274, 20.566], [9.118, 1.475, 22.521], [2.506, 1.476, 21.051], [7.754, 4.973, 21.038], [9.116, 4.978, 22.517], [6.313, 8.469, 22.566], [2.624, 1.454, 18.925], [1.06, 1.474, 22.574], [5.168, -0.28, 22.151], [3.92, 3.223, 20.567], [2.507, 8.533, 18.933], [1.136, 0.027, 13.169], [6.639, 3.221, 20.759], [3.718, 6.694, 18.415], [5.167, 6.721, 22.144], [0.302, 4.675, 19.042], [5.167, 3.222, 22.152], [7.755, 1.473, 21.044], [9.772, 4.796, 16.892], [2.825, 4.97, 18.972], [1.39, 3.224, 20.76], [7.44, 6.418, 15.705], [5.482, 0.807, 17.93], [9.167, 6.722, 20.555], [6.64, -0.278, 20.756], [10.27, 7.361, 17.095], [3.891, 9.446, 13.93], [6.28, 1.883, 16.52], [-0.085, 3.224, 22.149], [2.393, -0.147, 14.79], [2.504, 4.975, 21.044], [1.059, 4.976, 22.568], [9.171, -0.273, 20.559], [8.036, 5.06, 18.89], [3.918, 6.721, 20.56], [6.312, 1.47, 22.57], [4.001, -0.305, 18.45], [8.036, 1.514, 18.864], [8.11, 1.427, 13.125], [8.647, -0.307, 18.212], [7.853, 3.129, 16.595], [7.427, 3.927, 13.773], [2.481, 6.849, 16.867], [8.989, 8.928, 13.955], [-0.085, 6.723, 22.141], [7.88, 8.349, 18.613], [1.386, 6.724, 20.749], [3.87, 8.471, 22.516], [7.754, 8.472, 21.036], [6.483, 7.418, 17.242], [2.244, 3.716, 16.463], [6.638, 6.723, 20.749], [1.061, 8.47, 22.566], [9.678, 6.167, 18.55], [9.119, 8.474, 22.512], [3.868, 4.976, 22.522], [0.178, 2.215, 18.042], [0.933, 0.646, 18.741], [7.833, 7.185, 13.748], [2.979, 1.908, 14.605], [0.002, 9.873, 17.938], [4.695, 1.2, 13.465], [10.111, 7.763, 15.146], [8.225, 4.769, 10.273], [2.824, -0.341, 16.764], [2.828, 2.911, 12.912], [5.959, 0.954, 14.805], [10.003, 8.767, 12.213], [9.46, 6.238, 14.185], [8.438, 7.327, 11.805], [1.239, 5.451, 16.272]]}, "run_times": ["melt and quench of 2 cells with the learned potential PET-MAD, 64 runs (158 atoms): 2,094 to 6,253 s each on 4 vCPUs (AMD EPYC, Intel Xeon).", "r²SCAN relaxation, 127 runs (158 atoms): 86 to 1,004 s each on 16 vCPUs (AMD EPYC, Intel Xeon).", "HSE06 single point, 4 runs (158 atoms): 359 to 595 s each on 16 vCPUs (AMD EPYC, Intel Xeon)."]}